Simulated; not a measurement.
{"formula": "Sn2TaNbSe4", "space_group": "P-6m2", "property": "optical response and colour of a metal", "method": {"name": "r²SCAN", "program": "dft", "known_error": "In our tests on 21 metals, its reflectance near 633 nm missed the measured one by 4 percentage points in the median, but by 19 to 28 in copper, TiN and AuAl₂, and in an earlier test by 38 in VN."}, "notes": ["The spectrum is that of independent particles, without local fields or spin–orbit coupling. The free electrons' damping isn't calculated, but taken as 0.1 eV. The transitions between bands are smeared by 0.1 eV, and their lifetimes, which would smooth peaks and dips, are left out.", "A reflectance is a flat surface's at normal incidence, and the colour is that of its mirror reflection in daylight. They and ε are means over polarisations. The film is free-standing and has that mean ε, and the sunlight is AM1.5G. The sphere is far smaller than the wavelength, and a value for a range is a mean over photon energy. The dip is the lowest clear local minimum from 390 to 750 nm, and its place is only rough.", "The lowest plasmon is taken as the first energy at which ε₁ rises through zero with an ε₂ under 2, or under 5 if that zero is sharp. The strongest peak of energy loss can lie far higher. Over 8 eV ε₁ often grazes zero, so the plasmon can be many eV wide, and another zero could have counted. Its energy hasn't been tested against measurement."], "structure": {"cell": {"a": 3.448, "c": 18.4}, "sites": [["Sn", "2g", 0, 0, 0.2515], ["Ta", "1c", "1/3", "2/3", 0], ["Nb", "1f", "2/3", "1/3", 0.5], ["Se", "2g", 0, 0, 0.0899], ["Se", "2g", 0, 0, 0.4098]], "relaxed_in": "r²SCAN", "starting_structure": "a calculated one from the Open Quantum Materials Database"}, "values": {"unscreened_plasma_energy_of_free_electrons_eV": 3.89, "least_unscreened_plasma_energy_over_polarisations_eV": 1.43, "polarisation_of_plasmon_and_onset": "across c", "lowest_plasmon_eV": 19.15, "interband_onset_eV": null, "reflectance_percent": {"450 nm": 37, "550 nm": 39, "633 nm": 45, "650 nm": 47}, "permittivity_at_633_nm": {"ε1": 0.98, "ε2": 11}, "dip_in_reflectance": {"wavelength_nm": 450, "reflectance_percent": 37}, "interband_ε2": {"0.5 eV": 41, "0.75 eV": 13, "1 eV": 12, "1.25 eV": 9.3, "1.5 eV": 12, "2 eV": 10, "3 eV": 12, "5 eV": 11}, "colour_CIELAB": {"L*": 69, "a*": 5, "b*": 2, "C*": 5}, "sunlight_absorbed_by_an_opaque_piece_percent": 51, "daylight_through_a_10_nm_film_percent": 44, "width_of_hyperbolic_range_eV": 0.32, "absorption_of_a_small_sphere_in_water_um2_per_um3": {"400 to 700 nm": 17, "700 to 1350 nm": 6.9}, "mean_interband_ε2_from_800_to_2500_nm": 13}, "ground_state": {"method": "r²SCAN", "program": "dft", "energy_above_hull_meV_per_atom": 26, "magnetic_order": "none"}, "notes_on_the_results": {"notes": ["The free electrons' plasma energy is 3.89 eV (4.7 across c and 1.4 along c). The plasmon is given for light polarised across c, where the crystal conducts best. That polarisation's ε₁ first rises through zero at 1.52 eV, but with an ε₂ of 14 that is too damped to count as a plasmon. The lowest zero that is sharp, or has little loss, is the plasmon at 19.15 eV.", "Up to 8 eV, the mean ε₂ of the transitions between bands has local peaks of 16 at 1.7 eV, 12 at 3.0 eV and 14 at 4.6 eV. For light polarised across c, the ε₂ of the transitions between bands is already over 1 at 0.3 eV, the lowest energy that is looked at, so no onset is given. A clear window, in which it stays under 1 just above the plasmon, is looked for only where the plasmon lies under 5 eV.", "At 633 nm, by axis, ε is −2.8 + 12i across c and 8.4 + 9.3i along c. Depending on the polarisation, it reflects 50% across c and 35% along c, a contrast of 15 points.", "Between 0.5 and 5 eV, a small sphere of it in water absorbs with its most prominent peak at 3.49 eV, where its cross-section for each volume is 32 μm² per μm³ and ε is 0.18 + 7.1i for the polarisation that absorbs most. By 5 eV that cross-section has risen further, to 51. The sphere's plasmon needs ε₁ near −3.5 and a small ε₂.", "From 0.76 eV to 1.08 eV the crystal is hyperbolic: ε₁ is negative for one polarisation and positive for another, and in both larger in size than ε₂. The loss matters least at 0.85 eV, where ε is −27 + 20i across c and 8.8 + 6.4i along c. Its lower end is set by the positive ε₁, and just beyond it ε is 7.4 + 7.4i along c. Its upper end is set by the negative ε₁, and just beyond it ε is −15 + 15i across c."]}, "run_times": {"this_property": ["r²SCAN single point with independent-particle optics (8 atoms, 507 k-points, 124 bands, k·p interpolation between the k-points): 96 s on 4 vCPUs (AMD EPYC)."]}}